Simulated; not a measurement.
{"property": "hyperfine couplings of a paramagnetic defect, as ESR and ENDOR would see them", "host": "wurtzite GaN", "formula": "GaN", "defect": "Zn on a site of Ga", "symbol": "Zn_Ga", "charge": 0, "spin_S": "1/2", "method": "Every coupling is calculated by DFT, and not measured, in the plane-wave PAW program VASP 6.6.1 (a patched build), with the tensors as in Szász, Hornos, Marsman and Gali (Phys. Rev. B 88, 075202). Each is under its method's name: the screened hybrid HSE06; DD-PBE0, an unscreened hybrid with a share of 1/ε∞ = 0.184 of exact exchange (with ε∞ from r²SCAN in our DFT code); the meta-GGA r²SCAN; or the GGA PBEsol. With less exact exchange a trapped carrier tends to spread further. The cell has 156 sites, on r²SCAN's lattice from our DFT code, with the Γ point alone, a cutoff of 405 eV and the PAW files Ga_d_GW, N and Zn_GW. The starting structure and the spin came from an earlier search over sites, shapes and spins, in r²SCAN and HSE06 in our DFT code. HSE06 relaxed it at that spin, aiming at forces under 0.05 eV/Å. Each method was then made self-consistent at that one structure and spin, from HSE06's orbitals. To show the one k-point's error, which is probably smaller in the hybrids, PBEsol was also run on a 2×2×2 Monkhorst–Pack mesh. The contact term includes VASP's perturbative term for the core's polarisation at N, which VASP finds with a GGA's potential in every method. It leaves out the frozen core's polarisation at Ga and Zn. The calculation is scalar-relativistic, with no spin–orbit coupling, and so has no g shift and no orbital term. It has no vibrations either. Nuclear spins, moments and abundances are from EasySpin's table, after Stone (IAEA INDC(NDS)-0658 and 0650). For Zn the quadrupole moment is from Stone's later table (INDC(NDS)-0833).", "lab_check": "For nuclei other than transition-metal guests' own, the method passed its check against 73 measured couplings of 45 centres: HSE06's median error in a coupling's size was 7%, with 65 within 30%. DD-PBE0's was 7%, r²SCAN's 10% and PBEsol's 19%. HSE06's median error in 16 measured quadrupole couplings' sizes was 8%, and 58 of 71 centres had the point group of their source's model. Signs weren't checked, and many of the measured values were read from abstracts or from others' tables. Another 8 measured centres have no finished calculation.", "known_error": "In tests in HSE06 on a few centres, the largest coupling of the atom with the most spin changed by up to 7% in a cell twice as large (5 centres, in SiC, AlN, Si₃N₄ and HfO₂), by up to 3% with a higher cutoff and finer grids (9 centres), and by under 1% when relaxed further (10). In the first two of those tests, weaker couplings changed by up to 11% and 6%. All of those were at the Γ point. For five more centres in smaller cells of InGaZnO₄, In₂O₃ and ZnO, three of them at a mean-value point, the higher cutoff and finer grids changed none by over 4%. In narrower gaps the spin reaches further, and the errors are larger: for Se⁺ in Si, in PBEsol, 512 sites on a mesh changed the nearest Si's coupling by about 20%, and a weaker one by over a factor of two. Each PAW file was tested on a few small radicals or free ions, against all-electron X2C in PySCF in the same functional, with the coupling's operator by our own code. Each isotope below has VASP's error in a for the worst test with s-like spin, and for the worst with pure p or d spin, whose a comes from polarisation alone, where there was such a test. Those errors are percentages of the all-electron HSE06 value, and a positive one lies on the side away from zero. With p or d spin, much of r²SCAN's and PBEsol's difference from HSE06 in a is this error in the core's treatment, so b and the atoms' spins compare the functionals more fairly. The field gradients weren't tested in that way. Quadrupole couplings of B, Zn, Ga, Ge and In may be somewhat off. Searching 61 defects again, with three times the random moves, found a lower state at 7 of their 183 stable charges (4%).", "definitions": "Couplings are for H = S·A·I, with the state's whole spin S, and include the sign of the isotope's magnetic moment. The isotropic part a is the contact term. The axial part b is half of the dipolar principal value of largest size, so an axial tensor has a + 2b along its axis and a − b across it. At g = 2, 28.0 MHz splits a line by 1 mT. Vzz is the electric field gradient's principal value of largest size, and η is |Vxx − Vyy|/|Vzz|. In the methods other than HSE06, b and Vzz are from the principal values whose axes lie nearest to HSE06's. An atom's spin is the net spin, in electrons, of all the space that is nearer to it than to any other atom, so a vacancy's is shared among its neighbours. The parts by angular momentum are those within its PAW sphere, which misses much of a diffuse orbital and can take in some of a neighbour's. Places are in Å from the defect's middle. They and the axes are in the Cartesian frame of the primitive cell below. A small v is a vacancy.", "notes": ["In PBEsol on the mesh a level is partly filled, or a filled one lies above an empty one, so there the state isn't a gapped ground state at this spin."], "structure_in_HSE06": {"in_words": "One Zn lies on a 4-fold site of Ga, with 4 N at 1.98 to 2.15 Å.", "atoms_as_element_x_y_z_spin": ["Zn 0.00 0.00 0.00 0.04", "N 1.56 -1.01 -0.70 0.06", "N -0.09 1.86 -0.70 0.06", "N -0.09 -0.05 1.99 0.05", "N -1.76 -1.01 -0.71 0.46"]}, "spin_on_all_atoms_by_element": {"HSE06": {"Ga": -0.03, "N": 1.0, "Zn": 0.04}, "DD-PBE0": {"Ga": -0.03, "N": 0.99, "Zn": 0.03}, "r²SCAN": {"Ga": -0.03, "N": 1.0, "Zn": 0.03}, "PBEsol": {"Ga": 0.01, "N": 0.96, "Zn": 0.03}, "PBEsol on the mesh": {"Ga": 0.01, "N": 0.95, "Zn": 0.04}}, "isotopes": {"⁶⁷Zn": {"I": "5/2", "γ/2π_MHz/T": 2.669, "Q_barn": 0.122, "natural_abundance_percent": 4.1, "tests_on_radicals": {"with s-like spin": {"all_electron_a_in_HSE06_MHz": 577, "VASP's_error_percent": {"HSE06": -2, "r²SCAN": -1, "PBEsol": 0}}, "VASP's_error_in_b_in_HSE06_percent": 3}}, "⁶⁹Ga": {"I": "3/2", "γ/2π_MHz/T": 10.248, "Q_barn": 0.171, "natural_abundance_percent": 60.108, "tests_on_radicals": {"with s-like spin": {"all_electron_a_in_HSE06_MHz": 1783, "VASP's_error_percent": {"HSE06": -1, "r²SCAN": -3, "PBEsol": 0}}, "with pure p spin": {"all_electron_a_in_HSE06_MHz": -310, "VASP's_error_percent": {"HSE06": 22, "r²SCAN": 31, "PBEsol": 5}}, "VASP's_error_in_b_in_HSE06_percent": -2}}, "¹⁴N": {"I": "1", "γ/2π_MHz/T": 3.078, "Q_barn": 0.02044, "natural_abundance_percent": 99.632, "tests_on_radicals": {"with s-like spin": {"all_electron_a_in_HSE06_MHz": 127, "VASP's_error_percent": {"HSE06": 2, "r²SCAN": 13, "PBEsol": 5}}, "with pure p spin": {"all_electron_a_in_HSE06_MHz": 26.2, "VASP's_error_percent": {"HSE06": 6, "r²SCAN": 67, "PBEsol": 22}}, "VASP's_error_in_b_in_HSE06_percent": 3}}}, "about_the_shells": "No symmetry was imposed on the runs. The approximate point group has those of the crystal's operations that keep the nearby atoms within 0.07 Å (0.2 Å in a flexible network, if its bonds match), and the main spins and their couplings within 15%, in HSE06 or on a mesh if one was run. Spins and tensors are averaged over it, since the supercell and its k-point often have less symmetry than the defect. Where they split like nuclei by more than that, the group found is too low. A shell is the nuclei of one element that lie about as far from the defect's middle and whose principal values match within about 5% of the largest, by symmetry or by chance. Its values are their mean, and its place, neighbours and axis are those of one of them. Only the defect's own atoms, those with the most spin and the most strongly coupled are given, and none that lies nearly as close to the defect's image in the next cell. The values are for one frozen structure, whose spin can be gathered on fewer atoms than ESR finds. A real centre that hops or tunnels between like distortions shows their average, and one on another of the host's sites may differ.", "approximate_point_group": "Cs", "shells": [{"nucleus": "⁶⁷Zn", "count": 1, "role": "the defect's own", "place_Å": "0.00 0.00 0.00", "from_the_nearest_atom_with_the_most_spin_Å": 2.15, "neighbours": "4 N at 1.98 to 2.15 Å", "spin_on_each_atom": {"HSE06": 0.036, "DD-PBE0": 0.034, "r²SCAN": 0.032, "PBEsol": 0.032, "PBEsol on the mesh": 0.039}, "spin_in_its_sphere_in_HSE06": {"s": -0.012, "p": 0.012, "d": 0.04}, "isotropic_a_MHz": {"HSE06": -52.0, "DD-PBE0": -41.6, "r²SCAN": -28.3, "PBEsol": -13.7}, "axial_b_MHz": {"HSE06": 7.59, "DD-PBE0": 6.76, "r²SCAN": 5.48, "PBEsol": 4.63, "PBEsol on the mesh": 4.36}, "principal_values_in_HSE06_MHz": [-60.1, -59.0, -36.8], "axis_of_b_in_HSE06": "0.82 0.47 0.32", "quadrupole_coupling_eQVzz/h_MHz": {"HSE06": 31.9, "DD-PBE0": 29.3, "r²SCAN": 25.2, "PBEsol": 22.7, "PBEsol on the mesh": 22.3}, "η_in_HSE06": 0.0}, {"nucleus": "⁶⁹Ga", "count": 2, "place_Å": "-1.65 -2.82 -0.01", "from_the_nearest_atom_with_the_most_spin_Å": 1.94, "neighbours": "4 N at 1.93 to 1.95 Å", "spin_on_each_atom": {"HSE06": -0.005, "DD-PBE0": -0.004, "r²SCAN": -0.003, "PBEsol": 0.0, "PBEsol on the mesh": 0.001}, "spin_in_its_sphere_in_HSE06": {"s": -0.005, "p": -0.006, "d": 0.008}, "isotropic_a_MHz": {"HSE06": -91.6, "DD-PBE0": -78.7, "r²SCAN": -66.0, "PBEsol": -39.4, "PBEsol on the mesh": -41.2}, "axial_b_MHz": {"HSE06": 2.03, "DD-PBE0": 1.98, "r²SCAN": 1.67, "PBEsol": 1.7, "PBEsol on the mesh": 1.62}, "principal_values_in_HSE06_MHz": [-94.0, -93.2, -87.5], "axis_of_b_in_HSE06": "0.41 0.91 -0.06", "quadrupole_coupling_eQVzz/h_MHz": {"HSE06": 8.76, "DD-PBE0": 7.95, "r²SCAN": 7.0, "PBEsol": 6.75, "PBEsol on the mesh": 6.5}, "η_in_HSE06": 0.38}, {"nucleus": "⁶⁹Ga", "count": 1, "place_Å": "-1.66 -0.96 -2.66", "from_the_nearest_atom_with_the_most_spin_Å": 1.95, "neighbours": "4 N at 1.93 to 1.95 Å", "spin_on_each_atom": {"HSE06": -0.004, "DD-PBE0": -0.003, "r²SCAN": -0.003, "PBEsol": 0.0, "PBEsol on the mesh": 0.0}, "spin_in_its_sphere_in_HSE06": {"s": -0.005, "p": -0.007, "d": 0.008}, "isotropic_a_MHz": {"HSE06": -85.4, "DD-PBE0": -73.8, "r²SCAN": -61.6, "PBEsol": -37.0, "PBEsol on the mesh": -38.0}, "axial_b_MHz": {"HSE06": 1.28, "DD-PBE0": 1.15, "r²SCAN": 1.07, "PBEsol": 1.21, "PBEsol on the mesh": 1.02}, "principal_values_in_HSE06_MHz": [-86.9, -86.5, -82.9], "axis_of_b_in_HSE06": "-0.52 -0.30 0.80", "quadrupole_coupling_eQVzz/h_MHz": {"HSE06": 8.55, "DD-PBE0": 6.98, "r²SCAN": 4.9, "PBEsol": 4.08, "PBEsol on the mesh": 4.45}, "η_in_HSE06": 0.56}, {"nucleus": "¹⁴N", "count": 1, "role": "the one with the most spin in HSE06", "place_Å": "-1.76 -1.01 -0.71", "neighbours": "3 Ga at 1.94 to 1.95 Å and 1 Zn at 2.15 Å", "spin_on_each_atom": {"HSE06": 0.457, "DD-PBE0": 0.379, "r²SCAN": 0.267, "PBEsol": 0.202, "PBEsol on the mesh": 0.217}, "spin_in_its_sphere_in_HSE06": {"s": 0.013, "p": 0.312}, "isotropic_a_MHz": {"HSE06": 18.5, "DD-PBE0": 14.5, "r²SCAN": 18.3, "PBEsol": 6.89, "PBEsol on the mesh": 7.29}, "core's_part_of_a_in_HSE06_MHz": -22.8, "axial_b_MHz": {"HSE06": 22.2, "DD-PBE0": 18.6, "r²SCAN": 13.1, "PBEsol": 9.57, "PBEsol on the mesh": 9.78}, "principal_values_in_HSE06_MHz": [63.0, -3.73, -3.69], "axis_of_b_in_HSE06": "0.83 0.48 0.30", "quadrupole_coupling_eQVzz/h_MHz": {"HSE06": 3.01, "DD-PBE0": 2.31, "r²SCAN": 1.23, "PBEsol": 0.71, "PBEsol on the mesh": 0.76}, "η_in_HSE06": 0.03}, {"nucleus": "⁶⁹Ga", "count": 2, "place_Å": "1.51 2.71 -0.04", "from_the_nearest_atom_with_the_most_spin_Å": 5.0, "neighbours": "4 N at 1.93 to 1.96 Å", "spin_on_each_atom": {"HSE06": 0.002, "DD-PBE0": 0.002, "r²SCAN": 0.002, "PBEsol": 0.003, "PBEsol on the mesh": 0.003}, "spin_in_its_sphere_in_HSE06": {"s": -0.001, "p": 0.003, "d": 0.003}, "isotropic_a_MHz": {"HSE06": -23.4, "DD-PBE0": -24.0, "r²SCAN": -24.0, "PBEsol": -12.4, "PBEsol on the mesh": -14.9}, "axial_b_MHz": {"HSE06": 3.15, "DD-PBE0": 3.23, "r²SCAN": 2.9, "PBEsol": 2.82, "PBEsol on the mesh": 2.68}, "principal_values_in_HSE06_MHz": [-27.0, -26.0, -17.1], "axis_of_b_in_HSE06": "0.84 0.41 0.35", "quadrupole_coupling_eQVzz/h_MHz": {"HSE06": -4.3, "DD-PBE0": -4.46, "r²SCAN": -5.04, "PBEsol": -5.22, "PBEsol on the mesh": -5.1}, "η_in_HSE06": 0.52}, {"nucleus": "⁶⁹Ga", "count": 2, "place_Å": "-0.08 1.79 2.56", "from_the_nearest_atom_with_the_most_spin_Å": 4.62, "neighbours": "4 N at 1.93 to 1.96 Å", "spin_on_each_atom": {"HSE06": 0.0, "DD-PBE0": 0.0, "r²SCAN": 0.0, "PBEsol": 0.001, "PBEsol on the mesh": 0.001}, "spin_in_its_sphere_in_HSE06": {"s": -0.001, "d": 0.002}, "isotropic_a_MHz": {"HSE06": -19.4, "DD-PBE0": -19.6, "r²SCAN": -19.7, "PBEsol": -12.2, "PBEsol on the mesh": -11.9}, "axial_b_MHz": {"HSE06": 1.2, "DD-PBE0": 1.18, "r²SCAN": 0.94, "PBEsol": 0.91, "PBEsol on the mesh": 1.15}, "principal_values_in_HSE06_MHz": [-20.7, -20.5, -17.0], "axis_of_b_in_HSE06": "0.06 0.98 0.17", "quadrupole_coupling_eQVzz/h_MHz": {"HSE06": -7.13, "DD-PBE0": -7.33, "r²SCAN": -7.85, "PBEsol": -7.95, "PBEsol on the mesh": -7.6}, "η_in_HSE06": 0.42}, {"nucleus": "⁶⁹Ga", "count": 1, "place_Å": "-1.66 -0.96 2.57", "from_the_nearest_atom_with_the_most_spin_Å": 3.28, "neighbours": "4 N at 1.92 to 1.96 Å", "spin_on_each_atom": {"HSE06": -0.001, "DD-PBE0": 0.0, "r²SCAN": 0.0, "PBEsol": 0.001, "PBEsol on the mesh": 0.001}, "spin_in_its_sphere_in_HSE06": {"s": -0.001, "p": 0.001, "d": 0.001}, "isotropic_a_MHz": {"HSE06": -17.9, "DD-PBE0": -18.7, "r²SCAN": -18.7, "PBEsol": -12.2, "PBEsol on the mesh": -11.9}, "axial_b_MHz": {"HSE06": 1.32, "DD-PBE0": 1.52, "r²SCAN": 1.53, "PBEsol": 1.68, "PBEsol on the mesh": 1.52}, "principal_values_in_HSE06_MHz": [-19.5, -19.0, -15.3], "axis_of_b_in_HSE06": "0.85 0.49 -0.20", "quadrupole_coupling_eQVzz/h_MHz": {"HSE06": -7.44, "DD-PBE0": -7.42, "r²SCAN": -7.65, "PBEsol": -7.63, "PBEsol on the mesh": -7.52}, "η_in_HSE06": 0.0}, {"nucleus": "¹⁴N", "count": 2, "place_Å": "-0.09 1.86 -0.70", "from_the_nearest_atom_with_the_most_spin_Å": 3.32, "neighbours": "3 Ga at 1.91 to 1.93 Å and 1 Zn at 1.99 Å", "spin_on_each_atom": {"HSE06": 0.06, "DD-PBE0": 0.059, "r²SCAN": 0.052, "PBEsol": 0.046, "PBEsol on the mesh": 0.058}, "spin_in_its_sphere_in_HSE06": {"s": 0.002, "p": 0.044}, "isotropic_a_MHz": {"HSE06": 2.2, "DD-PBE0": 1.83, "r²SCAN": 3.31, "PBEsol": 1.32, "PBEsol on the mesh": 1.62}, "core's_part_of_a_in_HSE06_MHz": -3.29, "axial_b_MHz": {"HSE06": 3.28, "DD-PBE0": 3.2, "r²SCAN": 2.83, "PBEsol": 2.4, "PBEsol on the mesh": 2.22}, "principal_values_in_HSE06_MHz": [8.77, -1.09, -1.08], "axis_of_b_in_HSE06": "0.62 0.79 0.06", "quadrupole_coupling_eQVzz/h_MHz": {"HSE06": -0.79, "DD-PBE0": -0.81, "r²SCAN": -0.84, "PBEsol": -0.81, "PBEsol on the mesh": -0.63}, "η_in_HSE06": 0.78}], "agreement_between_methods": {"about": "Each is against HSE06. The overlap is 1 − Σ|s − s′|/Σ(|s| + |s′|) over all atoms, and is 1 where their spins are the same. The counts and the mean are over the shells above that have a principal value of 5 MHz or more in HSE06, and the mean is of the changes' sizes, in the principal value whose axis lies nearest to that of HSE06's largest.", "DD-PBE0": {"overlap_of_the_atoms'_spins": 0.92, "shells_with_the_same_sign_of_a": "8 of 8", "same_strongest_shell": true, "mean_change_in_the_largest_principal_value_percent": 10}, "r²SCAN": {"overlap_of_the_atoms'_spins": 0.77, "shells_with_the_same_sign_of_a": "8 of 8", "same_strongest_shell": true, "mean_change_in_the_largest_principal_value_percent": 17}, "PBEsol": {"overlap_of_the_atoms'_spins": 0.68, "shells_with_the_same_sign_of_a": "8 of 8", "same_strongest_shell": true, "mean_change_in_the_largest_principal_value_percent": 47}}, "host_crystal": {"space_group": "P6_3mc", "primitive_cell_Å": ["3.1839 0.0000 0.0000", "-1.5920 2.7574 0.0000", "0.0000 0.0000 5.1846"], "supercell_matrix": [[3, -1, 1], [-2, -3, 2], [1, -2, -2]], "nearest_image_Å": 12.6}, "run_times": ["a rough start in PBEsol or PBEsol+U, an HSE06 relaxation, and the couplings in HSE06 and then in the three other methods, and in PBEsol on a mesh, in VASP (156 atoms): 8,194 s on 32 vCPUs (Intel Xeon)."]}